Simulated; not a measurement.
{"series": "A free film of a compound in the phase tetragonal (P4₂/nmc) with (112) faces, 16 layers of cations thick, at its crystal's own lattice, bare", "what_changes": "the compound", "about": "These values are gathered from the members' own records, and the series may have further members that aren't given here. A pair of members is compared in the methods that have both. The methods disagree on it if two put it in opposite orders, each by more than any stated margin, and it's otherwise too close to tell if one is within that margin. Signs are counted likewise. A percentage is null where the mean size is within the margin. Agreement between methods doesn't show that they're right.", "quantities": [{"quantity": "the mean surface energy of its two faces, in J/m²", "methods_and_checks": ["Single points, in VASP unless another code is named, on r²SCAN+rVV10 structures that the learned potential PET-MAD searched, at 0 K with static nuclei. One-shot HSE06 is HSE06's energy and levels on r²SCAN+rVV10's orbitals, without self-consistency. r²SCAN+rVV10's bare surface energies, as means over Wulff shapes, against 17 measured on oxides, nearly all by calorimetry on powders: 28% off on average (our mark is 25%), and 7 are too large in size; the changes between them are 79% off (mark 50%), and 37 of 49 go the right way. This missed our marks. The measurements disagree too: monoclinic ZrO2 has 3.45 J/m² by its heat of solution (Radha et al., 2009), and 1.93 by that of adsorbing water (Drazin and Castro, 2015). r²SCAN+rVV10's shifts of the outer atoms, against 18 from diffraction on TiO2, Al2O3, MgO and ZnO: 64% off on average (our mark is 40%), and 12 are too large in size; 16 of 18 have the right sign. This missed our marks. A search with twice the effort, from another seed, found a lower form, by over 0.02 J/m², in 0 of 40 bare films that keep their phase. The largest gain was 0.00 J/m², or 0% of their mean surface energy. The records give the forms so found, but a film with no such start may have missed as much."], "members": [{"member": "HfO2", "note": "It keeps its phase only while its symmetry is held.", "r²SCAN+rVV10": 2.095, "r²SCAN": 1.838, "PBEsol": 1.708, "LDA": 1.918, "one-shot HSE06": 1.695}, {"member": "ZrO2", "note": "A film that we count as having left this phase is 0.19 J/m² lower in r²SCAN+rVV10. Any faces with which it leaves its phase are passed over, so its faces needn't be those that it has at other thicknesses.", "r²SCAN+rVV10": 1.907, "r²SCAN": 1.653, "PBEsol": 1.564, "LDA": 1.836, "one-shot HSE06": 1.534}, {"member": "Hf0.5Zr0.5O2", "note": "A film that we count as having left this phase is 0.32 J/m² lower in r²SCAN+rVV10. Any faces with which it leaves its phase are passed over, so its faces needn't be those that it has at other thicknesses.", "r²SCAN+rVV10": 1.935, "r²SCAN": 1.663, "PBEsol": 1.575, "LDA": 1.853, "one-shot HSE06": 1.522}], "agreement": {"margin": 0.02, "all methods": {"on_each_member's_sign": {"agree": 3, "disagree": 0}, "on_each_pair's_order": {"agree": 2, "disagree": 0, "too_close_to_tell": 1}}, "r²SCAN against r²SCAN+rVV10": {"on_each_member's_sign": {"agree": 3, "disagree": 0}, "on_each_pair's_order": {"agree": 2, "disagree": 0, "too_close_to_tell": 1}, "mean_difference": -0.261, "mean_absolute_difference_as_percent_of_the_mean_size": 13.2, "mean_absolute_difference_in_changes_between_members_as_percent_of_their_mean_size": 9.6}, "PBEsol against r²SCAN+rVV10": {"on_each_member's_sign": {"agree": 3, "disagree": 0}, "on_each_pair's_order": {"agree": 2, "disagree": 0, "too_close_to_tell": 1}, "mean_difference": -0.363, "mean_absolute_difference_as_percent_of_the_mean_size": 18.4, "mean_absolute_difference_in_changes_between_members_as_percent_of_their_mean_size": 23.4}, "LDA against r²SCAN+rVV10": {"on_each_member's_sign": {"agree": 3, "disagree": 0}, "on_each_pair's_order": {"agree": 2, "disagree": 0, "too_close_to_tell": 1}, "mean_difference": -0.11, "mean_absolute_difference_as_percent_of_the_mean_size": 5.6, "mean_absolute_difference_in_changes_between_members_as_percent_of_their_mean_size": 56.4}, "one-shot HSE06 against r²SCAN+rVV10": {"on_each_member's_sign": {"agree": 3, "disagree": 0}, "on_each_pair's_order": {"agree": 2, "disagree": 0, "too_close_to_tell": 1}, "mean_difference": -0.395, "mean_absolute_difference_as_percent_of_the_mean_size": 20.0, "mean_absolute_difference_in_changes_between_members_as_percent_of_their_mean_size": 21.3}}}, {"quantity": "the film's energy over the compound's usual crystal, in meV per cation", "methods_and_checks": ["Single points, in VASP unless another code is named, on r²SCAN+rVV10 structures that the learned potential PET-MAD searched, at 0 K with static nuclei. One-shot HSE06 is HSE06's energy and levels on r²SCAN+rVV10's orbitals, without self-consistency. r²SCAN+rVV10's bare surface energies, as means over Wulff shapes, against 17 measured on oxides, nearly all by calorimetry on powders: 28% off on average (our mark is 25%), and 7 are too large in size; the changes between them are 79% off (mark 50%), and 37 of 49 go the right way. This missed our marks. The measurements disagree too: monoclinic ZrO2 has 3.45 J/m² by its heat of solution (Radha et al., 2009), and 1.93 by that of adsorbing water (Drazin and Castro, 2015). r²SCAN+rVV10's shifts of the outer atoms, against 18 from diffraction on TiO2, Al2O3, MgO and ZnO: 64% off on average (our mark is 40%), and 12 are too large in size; 16 of 18 have the right sign. This missed our marks. A search with twice the effort, from another seed, found a lower form, by over 0.02 J/m², in 0 of 40 bare films that keep their phase. The largest gain was 0.00 J/m², or 0% of their mean surface energy. The records give the forms so found, but a film with no such start may have missed as much."], "members": [{"member": "HfO2", "note": "It keeps its phase only while its symmetry is held.", "r²SCAN+rVV10": 424.9, "r²SCAN": 408.3, "PBEsol": 377.1, "LDA": 386.7, "one-shot HSE06": 395.9}, {"member": "ZrO2", "note": "A film that we count as having left this phase is 0.19 J/m² lower in r²SCAN+rVV10. Any faces with which it leaves its phase are passed over, so its faces needn't be those that it has at other thicknesses.", "r²SCAN+rVV10": 336.0, "r²SCAN": 318.3, "PBEsol": 304.2, "LDA": 319.6, "one-shot HSE06": 318.0}, {"member": "Hf0.5Zr0.5O2", "note": "A film that we count as having left this phase is 0.32 J/m² lower in r²SCAN+rVV10. Any faces with which it leaves its phase are passed over, so its faces needn't be those that it has at other thicknesses.", "r²SCAN+rVV10": 371.7, "r²SCAN": 352.0, "PBEsol": 331.9, "LDA": 349.8, "one-shot HSE06": 343.6}], "agreement": {"margin": 3.0, "all methods": {"on_each_member's_sign": {"agree": 3, "disagree": 0}, "on_each_pair's_order": {"agree": 3, "disagree": 0}}, "r²SCAN against r²SCAN+rVV10": {"on_each_member's_sign": {"agree": 3, "disagree": 0}, "on_each_pair's_order": {"agree": 3, "disagree": 0}, "mean_difference": -18.0, "mean_absolute_difference_as_percent_of_the_mean_size": 4.8, "mean_absolute_difference_in_changes_between_members_as_percent_of_their_mean_size": 3.5}, "PBEsol against r²SCAN+rVV10": {"on_each_member's_sign": {"agree": 3, "disagree": 0}, "on_each_pair's_order": {"agree": 3, "disagree": 0}, "mean_difference": -39.8, "mean_absolute_difference_as_percent_of_the_mean_size": 10.5, "mean_absolute_difference_in_changes_between_members_as_percent_of_their_mean_size": 18.0}, "LDA against r²SCAN+rVV10": {"on_each_member's_sign": {"agree": 3, "disagree": 0}, "on_each_pair's_order": {"agree": 3, "disagree": 0}, "mean_difference": -25.5, "mean_absolute_difference_as_percent_of_the_mean_size": 6.8, "mean_absolute_difference_in_changes_between_members_as_percent_of_their_mean_size": 24.5}, "one-shot HSE06 against r²SCAN+rVV10": {"on_each_member's_sign": {"agree": 3, "disagree": 0}, "on_each_pair's_order": {"agree": 3, "disagree": 0}, "mean_difference": -25.0, "mean_absolute_difference_as_percent_of_the_mean_size": 6.6, "mean_absolute_difference_in_changes_between_members_as_percent_of_their_mean_size": 12.4}}}, {"quantity": "the film's gap, in eV", "methods_and_checks": ["Single points, in VASP unless another code is named, on r²SCAN+rVV10 structures that the learned potential PET-MAD searched, at 0 K with static nuclei. One-shot HSE06 is HSE06's energy and levels on r²SCAN+rVV10's orbitals, without self-consistency. The crystals' ionisation energies in HSE06, one-shot or self-consistent, against 9 from photoemission on oxides and GaN: 7% off on average (our mark is 10%), and 3 are too large in size; the changes between them are 71% off (mark 50%), and 24 of 27 go the right way. This missed our marks. A search with twice the effort, from another seed, found a lower form, by over 0.02 J/m², in 0 of 40 bare films that keep their phase. The largest gain was 0.00 J/m², or 0% of their mean surface energy. The records give the forms so found, but a film with no such start may have missed as much. One-shot gaps are wider than self-consistent ones by 10% in TiO2, 32% in CeO2, and within 5% of them in our other compounds that had both."], "members": [{"member": "HfO2", "note": "It keeps its phase only while its symmetry is held.", "r²SCAN+rVV10": 4.15, "one-shot HSE06": 5.13}, {"member": "ZrO2", "note": "A film that we count as having left this phase is 0.19 J/m² lower in r²SCAN+rVV10. Any faces with which it leaves its phase are passed over, so its faces needn't be those that it has at other thicknesses.", "r²SCAN+rVV10": 3.91, "one-shot HSE06": 5.15}, {"member": "Hf0.5Zr0.5O2", "note": "A film that we count as having left this phase is 0.32 J/m² lower in r²SCAN+rVV10. Any faces with which it leaves its phase are passed over, so its faces needn't be those that it has at other thicknesses.", "r²SCAN+rVV10": 4.1, "one-shot HSE06": 5.32}], "agreement": {"margin": 0.05, "one-shot HSE06 against r²SCAN+rVV10": {"on_each_member's_sign": {"agree": 3, "disagree": 0}, "on_each_pair's_order": {"agree": 1, "disagree": 0, "too_close_to_tell": 2}, "mean_difference": 1.15, "mean_absolute_difference_as_percent_of_the_mean_size": 28.3, "mean_absolute_difference_in_changes_between_members_as_percent_of_their_mean_size": 108.3}}}, {"quantity": "the crystal's ionisation energy through the film's faces, as their mean, in eV", "methods_and_checks": ["Single points, in VASP unless another code is named, on r²SCAN+rVV10 structures that the learned potential PET-MAD searched, at 0 K with static nuclei. One-shot HSE06 is HSE06's energy and levels on r²SCAN+rVV10's orbitals, without self-consistency. The crystals' ionisation energies in HSE06, one-shot or self-consistent, against 9 from photoemission on oxides and GaN: 7% off on average (our mark is 10%), and 3 are too large in size; the changes between them are 71% off (mark 50%), and 24 of 27 go the right way. This missed our marks. A search with twice the effort, from another seed, found a lower form, by over 0.02 J/m², in 0 of 40 bare films that keep their phase. The largest gain was 0.00 J/m², or 0% of their mean surface energy. The records give the forms so found, but a film with no such start may have missed as much. One-shot gaps are wider than self-consistent ones by 10% in TiO2, 32% in CeO2, and within 5% of them in our other compounds that had both."], "members": [{"member": "HfO2", "note": "It keeps its phase only while its symmetry is held.", "r²SCAN+rVV10": 6.14, "one-shot HSE06": 6.85}, {"member": "ZrO2", "note": "A film that we count as having left this phase is 0.19 J/m² lower in r²SCAN+rVV10. Any faces with which it leaves its phase are passed over, so its faces needn't be those that it has at other thicknesses.", "r²SCAN+rVV10": 7.05, "one-shot HSE06": 7.77}, {"member": "Hf0.5Zr0.5O2", "note": "A film that we count as having left this phase is 0.32 J/m² lower in r²SCAN+rVV10. Any faces with which it leaves its phase are passed over, so its faces needn't be those that it has at other thicknesses.", "r²SCAN+rVV10": 7.26, "one-shot HSE06": 7.96}], "agreement": {"margin": 0.05, "one-shot HSE06 against r²SCAN+rVV10": {"on_each_member's_sign": {"agree": 3, "disagree": 0}, "on_each_pair's_order": {"agree": 3, "disagree": 0}, "mean_difference": 0.71, "mean_absolute_difference_as_percent_of_the_mean_size": 10.4, "mean_absolute_difference_in_changes_between_members_as_percent_of_their_mean_size": 1.8}}}, {"quantity": "the mean surface stress, in N/m", "methods_and_checks": ["Single points, in VASP unless another code is named, on r²SCAN+rVV10 structures that the learned potential PET-MAD searched, at 0 K with static nuclei. One-shot HSE06 is HSE06's energy and levels on r²SCAN+rVV10's orbitals, without self-consistency. It hasn't been checked against measurements. A search with twice the effort, from another seed, found a lower form, by over 0.02 J/m², in 0 of 40 bare films that keep their phase. The largest gain was 0.00 J/m², or 0% of their mean surface energy. The records give the forms so found, but a film with no such start may have missed as much."], "members": [{"member": "HfO2", "note": "It keeps its phase only while its symmetry is held.", "r²SCAN+rVV10": 0.3}, {"member": "ZrO2", "note": "A film that we count as having left this phase is 0.19 J/m² lower in r²SCAN+rVV10. Any faces with which it leaves its phase are passed over, so its faces needn't be those that it has at other thicknesses.", "r²SCAN+rVV10": 1.72}, {"member": "Hf0.5Zr0.5O2", "note": "A film that we count as having left this phase is 0.32 J/m² lower in r²SCAN+rVV10. Any faces with which it leaves its phase are passed over, so its faces needn't be those that it has at other thicknesses.", "r²SCAN+rVV10": 0.82}]}]}